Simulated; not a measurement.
{"subject": "Segregation of Mn to the coincidence interface of Ru(0001) with two sheets of graphene", "series": ["Guests at the coincidence interface of Ru(0001) with two sheets of graphene, in which the guest changes", "Mn at the interfaces of Ru (hcp), in which the other material or the faces that meet changes"], "method": "Plane-wave PAW r²SCAN+rVV10, at a cutoff of 480 eV, with no spin–orbit coupling, zero-point energy or entropy. The periodic cell has 155 sites and one guest for every 0.82 nm² of the interface, 9.7 Å from its images. Its size is fixed, and its second interface, whose atoms are held, is 15.4 Å away across the Ru. The learned potential PET-OMAT proposed forms at the interface from 25 starts. r²SCAN+rVV10 relaxed 8 of those forms, mostly the likeliest to be lowest. The perfect crystal, in a cell of 96 sites, was searched likewise. The starts had the guest both on sites and in holes, and an atom that it replaces goes to the perfect crystal. A guest beside a vacancy wasn't tried, and a large one may lie lower there. Nor was it tried on the sites of the C or inside that, where it may lie lower. Relaxations ran to 0.015 eV/Å, looser than the program's default, on 6 k-points with a Gaussian smearing of 0.25 eV. Each energy is a single point on 31 k-points, at a smearing of 0.15 eV, with a search for lower electronic states, extrapolated to no smearing. In those the program solves a few k-points and interpolates to the rest, which isn't its default, and the search's trials take a coarser mesh. The other cells' meshes are about as dense. The other methods are such single points on r²SCAN+rVV10's lowest structures, scaled to their own volume of Ru: rev-vdW-DF2 (390 eV, lengths × 1.0054) and RPBE+D4 (390 eV, lengths × 1.0022). Neighbours are an element's atoms up to 1.25 times as far as its nearest. A segregation energy is a form's energy less that of the guest's lowest form in the perfect crystal, so a negative one means that the interface binds it. Whether the guest would dissolve or precipitate isn't tested.", "known_errors": "In our tests on 6 cases at interfaces, twice the area moved the lowest segregation energy by 0.04 eV on average (8% of the mean size, and at most 0.11 eV), and the change in the work of separation by 0.07 eV on average (8% of the mean size, and at most 0.18 eV). Harder searches on other potentials found a form over 0.05 eV lower, in the bulk or at the interface, in none of 20 random cases, and on the faces in 4 of 20. None of those tests had a compound wire or SiO2. ", "lab_check": "Too few measurements could be compared to pass or fail our segregation energies at interfaces. Against the only one, a loosely measured enthalpy at Al's interface with Al₂O₃, r²SCAN bound the guest too weakly, by 57% of the measured size.", "clean_interface": {"method": "r²SCAN+rVV10", "surface_cells_of_wire_and_partner": [13, 16], "angle_between_their_shortest_lattice_vectors_deg": 13.9, "wire_strain_percent": 0, "partner_principal_strains_percent": [-1.0, -1.0], "wire_thickness_A": 15.4, "partner_thickness_A": 6.3, "wire_atoms_in_a_full_layer": 13, "wire_atoms_added_at_the_interface": 0, "wires_outer_layers": [{"atoms": 13, "spacing_from_the_partners_first_layer_A": 2.46}], "pairs_across_the_interface": {"Ru-C": {"shortest_A": 2.22, "within_2.66_A": {"pairs_per_nm2": 19.5, "mean_A": 2.38}}}, "work_of_separation_J_m2": 0.72, "work_of_parting_one_layer_within_the_wire_J_m2": 6.76, "found_by": "learned potentials' searches over translations and the number of the wire's atoms, with the lowest forms relaxed in r²SCAN+rVV10. The orientation and termination were chosen, and the interface was kept sharp."}, "doubts": ["Some of these results are doubtful; see the notes after them."], "in_the_perfect_crystal": [{"form": "in place of Ru", "r²SCAN+rVV10": {"site_without_the_guest": {"neighbours": "12 Ru at a mean 2.66 Å", "Voronoi_volume_A3": 13.4}, "guest_to_neighbours_A": {"Ru": [2.64, 2.64, 2.64, 2.64, 2.64, 2.64, 2.7, 2.7, 2.7, 2.7, 2.7, 2.7]}, "guest_Voronoi_volume_A3": 13.4, "largest_move_of_the_host_A": 0.01, "guest_Bader_charge_e": 0.69, "guest_Hirshfeld_moment_muB": 3.03}, "rev-vdW-DF2": {"guest_Hirshfeld_moment_muB": 1.75}, "RPBE+D4": {"guest_Hirshfeld_moment_muB": 1.99}}], "at_the_interface": [{"form": "in place of Ru, 1.3 Å from the plane (the roomiest site)", "such_places_per_nm2": 3.66, "r²SCAN+rVV10": {"site_without_the_guest": {"neighbours": "9 Ru at a mean 2.64 Å and 8 C at a mean 3.23 Å", "Voronoi_volume_A3": 14.4}, "guest_to_neighbours_A": {"Ru": [2.64, 2.65, 2.66, 2.69, 2.7, 2.7, 2.71, 2.71, 2.72], "C": [2.85, 2.89, 3.05, 3.08, 3.27, 3.28, 3.37, 3.47]}, "guest_Voronoi_volume_A3": 14.7, "largest_move_of_the_host_A": 0.1, "guest_Bader_charge_e": 0.76, "guest_Hirshfeld_moment_muB": 3.71, "segregation_energy_eV": -0.7}, "RPBE+D4": {"guest_Hirshfeld_moment_muB": 3.27}}, {"form": "in place of Ru, 1.2 Å from the plane", "such_places_per_nm2": 3.66, "r²SCAN+rVV10": {"site_without_the_guest": {"neighbours": "3 C at a mean 2.65 Å and 9 Ru at a mean 2.66 Å", "Voronoi_volume_A3": 13.5}, "guest_to_neighbours_A": {"Ru": [2.64, 2.65, 2.66, 2.69, 2.7, 2.7, 2.7, 2.72, 2.72], "C": [2.66, 2.82, 2.92, 3.11, 3.15, 3.3]}, "guest_Voronoi_volume_A3": 14.4, "largest_move_of_the_host_A": 0.33, "guest_Bader_charge_e": 0.76, "guest_Hirshfeld_moment_muB": 3.66, "segregation_energy_eV": -0.61}}, {"form": "in place of Ru, 1.2 Å from the plane", "such_places_per_nm2": 3.66, "r²SCAN+rVV10": {"site_without_the_guest": {"neighbours": "3 C at a mean 2.52 Å and 9 Ru at a mean 2.67 Å", "Voronoi_volume_A3": 13.1}, "guest_to_neighbours_A": {"C": [2.48, 2.58, 2.81, 3.04, 3.09], "Ru": [2.65, 2.65, 2.65, 2.67, 2.68, 2.7, 2.7, 2.72, 2.72]}, "guest_Voronoi_volume_A3": 13.7, "largest_move_of_the_host_A": 0.22, "guest_Bader_charge_e": 0.77, "guest_Hirshfeld_moment_muB": 3.5, "segregation_energy_eV": -0.55}}, {"form": "in place of Ru, 1.3 Å from the plane (the tightest site)", "such_places_per_nm2": 1.22, "r²SCAN+rVV10": {"site_without_the_guest": {"neighbours": "4 C at a mean 2.60 Å and 9 Ru at a mean 2.65 Å", "Voronoi_volume_A3": 12.8}, "guest_to_neighbours_A": {"C": [2.17, 2.64, 2.64, 2.64], "Ru": [2.6, 2.6, 2.6, 2.69, 2.69, 2.69, 2.7, 2.7, 2.7]}, "guest_Voronoi_volume_A3": 12.8, "largest_move_of_the_host_A": 0.02, "guest_Bader_charge_e": 0.74, "guest_Hirshfeld_moment_muB": 3.1, "segregation_energy_eV": -0.52}}, {"form": "in place of Ru, 3.3 Å from the plane", "such_places_per_nm2": 3.66, "r²SCAN+rVV10": {"site_without_the_guest": {"neighbours": "12 Ru at a mean 2.65 Å", "Voronoi_volume_A3": 13.1}, "guest_to_neighbours_A": {"Ru": [2.49, 2.49, 2.53, 2.66, 2.66, 2.67, 2.69, 2.69, 2.69, 2.7, 2.7, 2.7]}, "guest_Voronoi_volume_A3": 13.0, "largest_move_of_the_host_A": 0.04, "guest_Bader_charge_e": 0.7, "guest_Hirshfeld_moment_muB": 2.77, "segregation_energy_eV": -0.14}}, {"form": "in place of Ru, 3.3 Å from the plane", "such_places_per_nm2": 3.66, "r²SCAN+rVV10": {"site_without_the_guest": {"neighbours": "12 Ru at a mean 2.65 Å", "Voronoi_volume_A3": 13.2}, "guest_to_neighbours_A": {"Ru": [2.51, 2.52, 2.57, 2.65, 2.66, 2.66, 2.68, 2.69, 2.69, 2.69, 2.7, 2.7]}, "guest_Voronoi_volume_A3": 13.0, "largest_move_of_the_host_A": 0.04, "guest_Bader_charge_e": 0.7, "guest_Hirshfeld_moment_muB": 2.82, "segregation_energy_eV": -0.12}}], "lowest_form": {"segregation_energy_eV": {"r²SCAN+rVV10": -0.7, "RPBE+D4": -0.45}, "agreement": "The methods agree on the sign. In r²SCAN+rVV10 and RPBE+D4 the interface binds the guest. They span 0.25 eV, or 36% of the largest."}, "cohesion": {"method": "The cell is parted between its two materials by 13 Å of vacuum, with a dipole correction, and relaxed. The change in the work of separation is the guest's energy on the faces less that in its lowest form at the interface (Rice and Wang's measure), so a positive one strengthens it and a negative one embrittles it. This is ideal brittle parting, with no plasticity, and it matters only as far as the guest gathers there. r²SCAN+rVV10 relaxed 4 of the potential's forms on the faces. The two materials stay joined at the cell's second interface.", "lab_check": "This sort missed its lab check, of the sign of a guest's effect on adhesion. With the guest in the lowest form that counted on either face, r²SCAN (in some cases r²SCAN+rVV10) had the right sign in 12 of 13 cases where it lowers a measured adhesion, and in 6 of 11 where it raises one (3 of 11 before we found values on oxides' faces unsound, and stopped counting them). With the guest kept on the wire's face those were 9 of 13 and 9 of 11. Most of the measurements are loose, and a bare face can be far more reactive than a real one.", "doubts": ["Some of these results are doubtful; see the notes after them."], "with_the_guest_on_the_face_of_the_wire": {"form": "in place of Ru, 0.2 Å beyond the outermost plane of the face of Ru", "r²SCAN+rVV10": {"site_without_the_guest": {"neighbours": "9 Ru at a mean 2.66 Å"}, "guest_to_neighbours_A": {"Ru": [2.73, 2.73, 2.73, 2.73, 2.74, 2.74, 2.74, 2.74, 2.74]}, "largest_move_of_the_host_A": 0.14, "guest_Bader_charge_e": 0.68, "guest_Hirshfeld_moment_muB": 3.98, "change_in_work_function_eV": -0.06, "segregation_energy_eV": -0.71}, "rev-vdW-DF2": {"guest_Hirshfeld_moment_muB": 3.55}, "RPBE+D4": {"guest_Hirshfeld_moment_muB": 3.61}, "change_in_work_of_separation_eV_per_guest": {"r²SCAN+rVV10": 0.0, "RPBE+D4": 0.07}, "at_this_coverage": {"r²SCAN+rVV10": {"J_m2": 0.0, "percent_of_the_clean_work": 0.0}}, "agreement": "In RPBE+D4 it raises the work of separation of the interface. In r²SCAN+rVV10 the value is within 0.05 eV of zero. They span 0.07 eV, or 100% of the largest."}, "with_the_guest_on_the_face_of_the_other_material": {"form": "added, 2.0 Å beyond the outermost plane of the face of C", "r²SCAN+rVV10": {"guest_to_neighbours_A": {"C": [2.49, 2.49, 2.49, 2.5, 2.5, 2.5]}, "largest_move_of_the_host_A": 0.08, "guest_Bader_charge_e": 0.64, "guest_Hirshfeld_moment_muB": 5.48, "change_in_work_function_eV": -0.68, "segregation_energy_eV": 3.06}, "rev-vdW-DF2": {"guest_Hirshfeld_moment_muB": 5.25}, "RPBE+D4": {"guest_Hirshfeld_moment_muB": 5.29}, "change_in_work_of_separation_eV_per_guest": {"r²SCAN+rVV10": 3.76, "RPBE+D4": 3.76}, "at_this_coverage": {"r²SCAN+rVV10": {"J_m2": 0.74, "percent_of_the_clean_work": 102.2}}, "agreement": "The methods agree on the sign. In r²SCAN+rVV10 and RPBE+D4 it raises the work of this parting, which isn't the easiest. They span 0.00 eV, or 0% of the largest."}, "notes_on_the_results": {"doubts": ["In RPBE+D4, on the faces, the program questioned a state or an energy (dispersion_reference_change)."]}}, "structure": {"about": "The lowest form at the interface, relaxed in r²SCAN+rVV10, in Å, from the guest outwards. The interface is normal to z.", "cell": [[9.439, 2.335, 0.0], [-6.742, 7.006, 0.0], [-5.394, 1.557, 21.679]], "atoms": "Mn 0.00 0.00 0.00; Ru -1.34 0.77 -2.15; Ru 1.35 0.76 -2.15; Ru 0.00 -1.55 -2.16; Ru 1.36 2.32 -0.11; Ru 1.33 -2.35 -0.09; Ru -1.34 2.34 -0.11; Ru 2.71 -0.03 -0.08; Ru -1.36 -2.35 -0.06; Ru -2.72 0.00 -0.08; C -0.70 -0.79 2.65; C 0.64 -1.17 2.57; C -1.05 0.57 2.80; C 1.64 -0.20 2.60; C -0.04 1.54 2.89; C 1.31 1.16 2.77; C -1.70 -1.75 2.33; C 0.98 -2.51 2.19; C -2.38 0.96 2.58; Ru 0.01 3.10 -2.12; Ru -2.67 -1.56 -2.13; Ru 2.69 -1.56 -2.13; C 2.97 -0.57 2.25; C -0.38 2.91 2.74; C -3.06 -1.36 2.23; C 2.30 2.13 2.53; C -1.39 -3.11 2.18; C -3.38 -0.01 2.28; C -0.04 -3.51 2.14; Ru 0.00 -0.01 -4.26; C 2.32 -2.93 2.13; C -2.72 2.31 2.47; C 3.34 -1.96 2.16; C -1.72 3.28 2.53; C 3.99 0.38 2.19; C 3.65 1.75 2.25; Ru -4.04 0.78 -2.14; Ru -2.69 3.12 -2.15; Ru 4.05 0.78 -2.14; Ru 2.71 3.10 -2.15; Ru -1.34 -3.90 -2.14; Ru 1.35 -3.90 -2.16; Ru -4.03 2.36 -0.11; C 0.63 3.87 2.55; Ru 4.07 -2.35 -0.05; C 1.97 3.49 2.47; Ru -1.34 2.33 -4.28; Ru -2.70 -0.01 -4.27; Ru -1.35 -2.34 -4.27; Ru 1.35 2.33 -4.28; Ru 2.71 -0.01 -4.27; Ru 1.36 -2.34 -4.28; C -4.76 0.37 2.16; C -4.06 2.69 2.14; Ru -5.38 -0.02 -0.05; Ru 5.40 0.00 -0.13; C 4.68 -2.37 2.24; C 5.36 -0.01 2.10; C -5.10 1.74 2.11; C 0.34 0.18 5.86; C -0.67 -0.79 5.78; Ru 5.40 -1.57 -2.14; C 1.69 -0.21 5.79; C -0.33 -2.15 5.67; C 0.00 1.55 5.92; C -2.02 -0.40 5.77; C 2.02 -1.57 5.67; C 1.01 -2.54 5.62; C 5.70 -1.39 2.17; C -1.35 1.94 5.86; C -2.36 0.97 5.79; Ru -4.04 2.33 -4.27; Ru 4.05 -2.34 -4.26; Ru 4.05 2.33 -4.27; Ru 0.00 -4.68 -4.27; C 2.70 0.77 5.77; C 1.02 2.52 5.86; Ru -1.34 0.77 -6.40; Ru 1.35 0.77 -6.40; Ru 0.00 -1.56 -6.40; C -3.03 -1.37 5.69; C -1.34 -3.13 5.66; C 2.37 2.13 5.78; C -2.69 -2.73 5.68; C 3.37 -1.95 5.66; C -1.68 3.30 5.78; Ru 5.40 -0.01 -4.26; C -3.70 1.36 5.67; C 4.05 0.38 5.69; C 0.68 3.88 5.79; Ru 0.00 3.11 -6.39; Ru -2.69 -1.56 -6.39; Ru 2.70 -1.56 -6.40; Ru -6.74 2.30 -0.11; C -6.47 2.12 2.14; Ru 6.77 -2.33 -0.08; C -0.67 4.27 5.77; C -4.38 -0.98 5.68; C 4.38 -0.98 5.68; C -4.71 0.38 5.66; C -3.03 3.69 5.67; C -4.04 2.72 5.62; C 7.04 -1.79 2.23; Ru -4.04 0.77 -6.41; Ru 2.70 3.11 -6.41; Ru 1.35 -3.90 -6.40; Ru 4.05 0.77 -6.40; C 5.73 -1.37 5.69; Ru 6.75 -2.34 -4.26; C -6.06 0.77 5.67; C -5.39 3.11 5.57; Ru 5.40 -1.56 -6.40; Ru 4.05 -3.90 -6.40; Ru 0.00 -0.01 -8.52; C -6.40 2.13 5.62; Ru -1.34 2.33 -8.54; Ru 1.35 2.33 -8.54; Ru -2.69 -0.01 -8.54; Ru 1.35 -2.34 -8.54; Ru -1.35 -2.34 -8.54; Ru 2.70 -0.01 -8.54; Ru 0.00 1.55 8.95; Ru -1.35 -0.79 8.97; Ru 1.36 -0.79 8.97; Ru -2.70 1.54 8.97; Ru 2.70 1.55 8.97; Ru 0.01 -3.12 8.97; Ru 4.05 2.33 -8.53; Ru 4.05 -2.34 -8.53; Ru -1.34 3.89 8.97; Ru -2.69 -3.11 8.97; Ru -4.05 -0.79 8.97; Ru 4.06 -0.79 8.97; C -7.75 2.52 5.67; Ru 2.70 -4.68 -8.54; Ru 5.40 -0.01 -8.54; Ru 8.09 -1.56 -6.41; Ru -4.04 3.88 8.97; Ru -5.39 1.55 8.97; Ru -1.34 0.77 -10.67; Ru 0.00 -1.56 -10.67; Ru 1.35 0.77 -10.67; Ru 2.70 -1.57 -10.67; Ru 6.74 -2.34 -8.54; Ru 2.70 3.11 -10.67; Ru 1.35 -3.90 -10.66; Ru -4.04 0.77 -10.67; Ru 4.05 0.77 -10.67; Ru 4.05 -3.90 -10.67; Ru 5.40 -1.56 -10.67; Ru -8.09 1.56 8.97; Ru 6.74 0.77 -10.67; Ru 9.44 -2.34 -8.53; Ru 6.75 -3.90 -10.67; Ru 8.10 -1.57 -10.67"}, "notes_on_the_results": {"doubts": ["In rev-vdW-DF2, at the interface, there's no value. Another form or spin state lies over 0.05 eV below r²SCAN+rVV10's lowest there, in that method.", "In RPBE+D4, at the interface, the program questioned a state or an energy (dispersion_reference_change)."]}, "run_times": ["r²SCAN+rVV10 stresses of the perfect crystal, for its lattice, in the DFT code (2 atoms): 25 s on 16 vCPUs (AMD EPYC).", "relaxations with the learned potential PET-OMAT, which propose the guest's sites, 3 runs (96 to 155 atoms): 108 to 233 s each on 16 vCPUs (AMD EPYC, Intel Xeon).", "r²SCAN+rVV10 relaxation, 6 runs (96 to 155 atoms): 256 to 729 s each on 8 vCPUs (AMD EPYC, Intel Xeon).", "r²SCAN+rVV10 single point, with a search for lower electronic states, in the DFT code (96 atoms): 926 s on 8 vCPUs (Intel Xeon).", "r²SCAN+rVV10 single point, with a search for lower electronic states, in the DFT code, 2 runs (96 to 155 atoms): 422 to 1,504 s each on 16 vCPUs (AMD EPYC, Intel Xeon).", "rev-vdW-DF2 stresses of the perfect crystal, for its lattice, in the DFT code (2 atoms): 16 s on 16 vCPUs (AMD EPYC).", "rev-vdW-DF2 single point, with a search for lower electronic states, in the DFT code (96 atoms): 252 s on 16 vCPUs (AMD EPYC).", "rev-vdW-DF2 single point, with a search for lower electronic states, in the DFT code (96 atoms): 348 s on 8 vCPUs (AMD EPYC).", "RPBE+D4 stresses of the perfect crystal, for its lattice, in the DFT code (2 atoms): 14 s on 16 vCPUs (AMD EPYC).", "RPBE+D4 single point, with a search for lower electronic states, in the DFT code (96 atoms): 226 s on 16 vCPUs (AMD EPYC).", "RPBE+D4 single point, with a search for lower electronic states, in the DFT code (96 atoms): 689 s on 8 vCPUs (Intel Xeon).", "r²SCAN+rVV10 relaxation, 11 runs (155 to 156 atoms): 401 to 3,365 s each on 16 vCPUs (AMD EPYC, AMD EPYC 9755, Intel Xeon, Intel Xeon 6975P-C).", "r²SCAN+rVV10 single point, with a search for lower electronic states, in the DFT code, 9 runs (155 to 156 atoms): 32 to 72 s each on one H100.", "rev-vdW-DF2 single point, with a search for lower electronic states, in the DFT code, 5 runs (155 to 156 atoms): 22 to 44 s each on one H100.", "RPBE+D4 single point, with a search for lower electronic states, in the DFT code, 5 runs (155 to 156 atoms): 28 to 65 s each on one H100.", "r²SCAN+rVV10 relaxation, 3 runs (155 to 156 atoms): 21 to 50 s each on one H100."]}